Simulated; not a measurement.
{"formula": "ScZn2In", "space_group": "Amm2", "property": "electric field gradients and quadrupole couplings", "method": {"name": "r²SCAN", "program": "dft", "known_error": "In our tests on 74 crystals, 83 quadrupole couplings of various elements lay typically 10% from the measured ones, and within 25% four times in five, though small ones can be far off."}, "notes": ["The gradients are for atoms at rest. Vzz is the tensor's principal value of largest size. A coupling is the size of eQVzz/h, for the isotope's tabulated quadrupole moment Q (Stone, IAEA, INDC(NDS)-0833, 2021). A site's number counts its element's sites in the structure's order.", "Spin–orbit coupling is left out, which can move the gradients at and beside In. In our tests it moved some heavy elements' by next to nothing, and Bi's in Bi₂Se₃ by over half."], "caution": "Some of these results are doubtful; see the notes after them.", "structure": {"cell": {"a": 4.475, "b": 6.513, "c": 10.091}, "sites": [["Sc", "2a", 0, 0, 0], ["Sc", "2b", 0.5, 0, 0.2893], ["Zn", "2a", 0, 0, 0.4538], ["Zn", "2b", 0.5, 0, 0.8169], ["Zn", "4d", 0, 0.2132, 0.7458], ["In", "4e", 0.5, 0.2229, 0.557]], "relaxed_in": "r²SCAN", "starting_structure": "a calculated one from the Open Quantum Materials Database"}, "values": {"sites": {"Sc1": {"Vzz_1e21_V_per_m2": -1.38, "asymmetry": 0.58, "isotope": "45Sc", "quadrupole_coupling_size_MHz": 7.32, "highest_NQR_line_MHz": 1.51}, "Sc2": {"Vzz_1e21_V_per_m2": 1.37, "asymmetry": 0.56, "isotope": "45Sc", "quadrupole_coupling_size_MHz": 7.28, "highest_NQR_line_MHz": 1.51}, "Zn1": {"Vzz_1e21_V_per_m2": 2.8, "asymmetry": 0.08, "isotope": "67Zn", "quadrupole_coupling_size_MHz": 8.26, "highest_NQR_line_MHz": 2.47}, "Zn2": {"Vzz_1e21_V_per_m2": -3.99, "asymmetry": 0.68, "isotope": "67Zn", "quadrupole_coupling_size_MHz": 11.8, "highest_NQR_line_MHz": 3.29}, "Zn3": {"Vzz_1e21_V_per_m2": 3.45, "asymmetry": 0.94, "isotope": "67Zn", "quadrupole_coupling_size_MHz": 10.2, "highest_NQR_line_MHz": 2.72}, "In": {"Vzz_1e21_V_per_m2": 8.64, "asymmetry": 0.65, "Vzz_axis": "towards a neighbouring Zn", "isotope": "115In", "quadrupole_coupling_size_MHz": 161, "highest_NQR_line_MHz": 25.9}}}, "ground_state": {"method": "r²SCAN", "program": "dft", "energy_above_hull_meV_per_atom": 77, "magnetic_order": "none"}, "notes_on_the_results": {"notes": ["By Löwdin's projections, In's p orbital along the axis of Vzz holds 0.94 electrons, and the two across it 1.04 each on average. These counts move charge from anions to cations, so they compare only between sites with like neighbours, and to about 0.03 electron. In our tests an imbalance of under 0.2 electron followed the gradient poorly.", "At Sc1, Sc2, Zn1, Zn2 and Zn3, a coarser mesh of k-points may change the gradient by up to a quarter, or by 0.04 × 10²¹ V/m² where it is small.", "Where the asymmetry is near 1, Vzz's sign and axis say little.", "The remaining notes are on the crystal's structure and ground state.", "The crystal's relaxation moved far from the starting structure."]}, "run_times": {"this_property": ["r²SCAN single point with electric field gradients, 2 runs (8 atoms): 9 s (1,408 k-points) and 50 s (2,800 k-points) on 16 vCPUs.", "r²SCAN single point (8 atoms, 576 k-points): 59 s on 4 vCPUs (Intel Xeon).", "Together these used 20 vCPU-minutes."]}}